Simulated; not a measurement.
{"formula": "Mg2NiRuSb2", "space_group": "Ibam", "property": "Mössbauer parameters", "of": {"nucleus": "99Ru"}, "method": {"name": "r²SCAN", "program": "dft", "known_error": "In our tests its isomer shifts missed 11 measured ones by 0.06 mm/s on average, of a range of 1.9."}, "notes": ["The parameters are for atoms at rest. Velocities are for the γ ray of 89.4 keV. The coupling is eQVzz, for the excited level's tabulated quadrupole moment Q of +231 mb (Stone, IAEA, INDC(NDS)-0833, 2021).", "The isomer shift is against Ru metal, from the density at the nucleus by a straight line that is fitted to the measured shifts of 11 sites. Four of those are complex ions, which we calculated in salts of our own choice. We haven't compared this nucleus's calculated couplings with measured ones.", "Spin–orbit coupling is left out, which can move the gradients at and beside Sb. In our tests it moved some heavy elements' by next to nothing, and Bi's in Bi₂Se₃ by over half.", "Where the asymmetry is near 1, the signs and Vzz's axis say little."], "structure": {"cell": {"a": 5.932, "b": 12.446, "c": 6.138}, "sites": [["Mg", "8j", 0.2502, 0.1399, 0], ["Ni", "4a", 0, 0, 0.25], ["Ru", "4b", 0.5, 0, 0.25], ["Sb", "8j", 0.2437, 0.874, 0]], "relaxed_in": "r²SCAN", "starting_structure": "a calculated one from the Alexandria database"}, "values": {"sites": {"Ru": {"isomer_shift_mm_per_s": -0.62, "quadrupole_coupling_mm_per_s": 0.23, "Vzz_1e21_V_per_m2": 2.97, "asymmetry": 0.87, "Vzz_axis": "along a (towards a neighbouring Ni)"}}}, "ground_state": {"method": "r²SCAN", "program": "dft", "energy_above_hull_meV_per_atom": 53, "magnetic_order": "none"}, "notes_on_the_results": {"notes": ["By Löwdin's projections, Ru's d orbitals hold 7.83 electrons, and dxy + dx²−y² − (dxz + dyz)/2 − dz² is +0.05, with z along the axis of Vzz. These counts move charge from anions to cations, so they compare only between sites with like neighbours, and to about 0.03 electron. A positive imbalance makes Vzz more positive, but uneven p orbitals, which aren't counted, often outweigh it."]}, "run_times": {"this_property": ["r²SCAN single point with electric field gradients, 2 runs (12 atoms): 15 s (432 k-points) and 17 s (864 k-points) on 16 vCPUs.", "r²SCAN single point (12 atoms, 432 k-points): 18 s on 16 vCPUs (Intel Xeon).", "Together these used 13 vCPU-minutes."]}}